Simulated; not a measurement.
{"formula": "CaO", "space_group": "Fm-3m", "property": "the elastic constants, and the bulk, shear and Young's moduli, in a hybrid", "method": {"name": "small strains in a hybrid, starting from the crystal as relaxed in PBE0", "program": "dft", "run_in": "PBE0", "as_run": ["The DFT code strained the relaxed crystal in PBE0. Its stresses are corrected for a coarse k-mesh by runs of r²SCAN."], "in_general": "The crystal is strained slightly along each independent direction, in the hybrid that relaxed it and its own magnetic order. Each cell's atoms are relaxed on a coarse k-mesh, and r²SCAN's change of stress on a fine one corrects for that, except in a magnetic or correlated insulator, or where a strain nearly closes r²SCAN's gap. The moduli are Hill's means at 0 K. The DFT code relaxes the crystal and each strained cell's atoms, and gives the stresses. Our own scripts combine them and fit the constants."}, "notes": ["The DFT code strained the relaxed crystal in PBE0. Its stresses are corrected for a coarse k-mesh by runs of r²SCAN."], "structure": {"cell": {"a": 4.798}, "sites": [["Ca", "4a", 0, 0, 0], ["O", "4b", 0.5, 0.5, 0.5]], "relaxed_in": "PBE0", "starting_structure": "a measured one from the Crystallography Open Database"}, "values": {"bulk_modulus_in_GPa": 115, "shear_modulus_in_GPa": 81, "Young's_modulus_in_GPa": 196}, "notes_on_the_results": {"notes": ["Elastic constants in GPa (atoms relaxed under strains of about 1%): C₁₁ = 222, C₁₂ = 61.4, C₄₄ = 81.0.", "A polycrystal, by Hill's mean: bulk modulus 115 GPa, shear modulus 80.8 GPa, Young's modulus 196 GPa, Poisson's ratio 0.22.", "Held at the hybrid's lattice and not its own, and with its atoms relaxed, r²SCAN gives a bulk modulus of 116 GPa and a shear modulus of 81.7 GPa."]}, "run_times": {"this_calculation": ["r²SCAN relaxation in a fixed cell for the elastic constants, 3 runs (2 atoms, 9×9×9 k-mesh, 1 step): 3 to 6 s each on 4 vCPUs (AMD EPYC), summing to 14 s.", "PBE0 relaxation in a fixed cell for the elastic constants, 2 runs (2 atoms, 5×5×5 k-mesh, 1 step): 2 to 4 s each on 16 vCPUs (AMD EPYC).", "r²SCAN single point for the elastic constants, 4 runs (2 atoms): from 2 s (5×5×5 k-mesh) to 3 s (9×9×9 k-mesh) on 4 vCPUs (AMD EPYC), summing to 9 s.", "Together these used 3.1 vCPU-minutes."]}}